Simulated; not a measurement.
{"formula": "KCuBr2", "space_group": "Cmcm", "property": "relaxed structure and formation energy", "method": {"name": "r²SCAN+rVV10", "program": "dft"}, "notes": ["A learned potential took the relaxation's first steps, and DFT finished it. No distortion of lower symmetry was looked for, except any that an order of spins or orbitals brings, so the crystal may be unstable against one.", "The hull is built from a list of measured and predicted phases of these elements, in the same method. Most of those were relaxed by a learned potential and then loosely by DFT, which in a few left the potential's cell as it was.", "In our tests the cohesive energies of 22 transition metals missed by 0.4 eV per atom on average, and a compound carries its elements' errors in proportion.", "A label such as Br1 counts that element's sites, in the structure's order.", "The formation energy is relative to bcc K, fcc Cu and solid Br₂.", "r²SCAN binds monovalent Cu in halides too weakly against divalent Cu and the metal, by 0.3 to 0.5 eV for each Cu atom in our tests against measurement. So it makes the real CuCl, CuBr and CuI unstable, and halides with less Cu too stable.", "r²SCAN+rVV10 puts Cu's and Ag's filled d levels too high, so such a compound's gap is typically 1 to 2 eV too narrow, and can close."], "structure": {"cell": {"a": 4.176, "b": 14.241, "c": 7.374}, "sites": [["K", "4c", 0, 0.3795, 0.25], ["Cu", "4c", 0, 0.1177, 0.25], ["Br", "4a", 0, 0, 0], ["Br", "4c", 0, 0.7033, 0.25]], "relaxed_in": "r²SCAN+rVV10", "before_relaxation": {"source": "a calculated one, made by putting other elements into a structure from the Materials Project or the Crystallography Open Database and relaxing it with the learned potential PET-OMat", "space_group": "Cmcm", "cell": {"a": 4.229, "b": 14.713, "c": 7.534}, "sites": [["K", "4c", 0, 0.3783, 0.25], ["Cu", "4c", 0, 0.1156, 0.25], ["Br", "4a", 0, 0, 0], ["Br", "4c", 0, 0.6992, 0.25]]}}, "values": {"formation_energy_eV_per_atom": -1.137, "energy_above_hull_meV_per_atom": 30, "cohesive_energy_eV_per_atom": 3.14, "band_gap_eV": 1.85, "gap_is_direct": false, "least_direct_gap_eV": 1.9, "density_g_per_cm3": 3.97, "volume_Å3_per_atom": 27.41, "magnetic_order": "none", "dimensions_of_bonding": 3, "is_polar": false, "nearest_neighbours_Å": {"Cu–Br": 2.42, "K–Br": 3.26}, "neighbours": {"K": "8 Br (2 at 3.26, 4 at 3.27 and 2 at 3.87 Å) and 1 Cu at 3.73 Å [1 more Br at 4.61 Å]", "Cu": "4 Br (2 at 2.42 and 2 at 2.49 Å) [CuBr₄ tetrahedron, angles 95 to 119°]", "Br1": "2 Cu at 2.49 Å (180° apart) and 4 K at 3.27 Å", "Br2": "2 Cu at 2.42 Å (119° apart) and 4 K (2 at 3.26 and 2 at 3.87 Å)"}, "lowest_mixture_of_other_formulas": [{"formula": "KBr", "space_group": "Fm-3m", "share_of_atoms": 0.5, "formation_energy_eV_per_atom": -1.979, "structure_is_from": "the Materials Project"}, {"formula": "Cu3Br4", "space_group": "P-43m", "share_of_atoms": 0.438, "formation_energy_eV_per_atom": -0.405, "structure_is_from": "OQMD"}, {"formula": "Cu", "share_of_atoms": 0.062}], "energy_above_that_mixture_meV_per_atom": 30}, "notes_on_the_results": {"notes": ["Through its 4 Br, Cu shares corners with 4 Cu (Cu–Br–Cu 119 to 180°). That count leaves out K.", "Another structure of this formula, one from Alexandria in space group C2/m, lies 1 meV per atom above the crystal, which counts as a tie, and its volume is about 3% larger.", "No moments survive from a start with parallel spins.", "The band gap is indirect, from the zone-boundary point k = (0, 1, 0) to Γ. The least direct gap lies at Γ. Here k is in the reciprocal axes of the conventional cell."], "on_the_method": {"known_error": "On compounds with a large volume per atom in our tests, it missed measured formation enthalpies by 0.06 eV per atom and volumes by 1.7% on average. Its competing phases and elements may have used any of our builds. Put on one zero, their energies agreed within 0.13 meV per atom in nine of ten, but about one magnetic run in fifty ended in another state."}}, "run_times": {"relaxation_and_ground_state": ["The learned potential PET-MAD, first guess at the structure, which DFT may not use (8 atoms): 11 s on 4 vCPUs (AMD EPYC).", "r²SCAN+rVV10 single point, 2 runs (8 atoms): 10 s (48 k-points, spin-polarised) and 20 s (162 k-points) on 4 vCPUs (Intel Xeon).", "r²SCAN+rVV10 relaxation (8 atoms, 48 k-points, 6 steps): 12 s on 4 vCPUs (Intel Xeon).", "r²SCAN+rVV10 single point with band energies, 2 runs (8 atoms, 48 k-points): 8 s (bands at 8 k-points) and 11 s (bands at 72 k-points) on 4 vCPUs (Intel Xeon).", "Together these used 4.8 vCPU-minutes."]}}